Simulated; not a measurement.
{"film": "organosilicate glass (SiCOH) with CH₂ as a quarter of its bridges", "gas": "H₂O", "bond": "Si–C", "reaction": "Si–C + H₂O → Si–OH + H–C", "method": "Plane-wave PAW DFT in VASP 6.6.1, at Γ, in fixed periodic cells with one molecule and no spin. The learned potential PET-MAD, with D3(BJ), proposed paths from each bond's roomiest sides, chose the bonds that DFT repeats, and chose the optimiser's steps. r²SCAN+rVV10 converged every minimum and saddle on its own forces at 400 eV, and relaxed down both sides of each saddle. Vibrations, and the energies that an outcome or a doubt quotes, are also at those settings. The other energies are single points at those structures, at 600 eV and with harder PAW datasets for most non-metals, in r²SCAN+rVV10, r²SCAN, rev-vdW-DF2 and PBE0-D3(BJ), of which the last three may prefer other structures. The top and the products were also tried as a triplet and with opposed spins, in r²SCAN+rVV10.", "cells": "The film is modelled by 5 periodic cells, with no surface, which were chosen from 12 for a low energy and a wide gap. Each was built from chosen groups, with no dangling bond, by Wooten, Winer and Weaire's bond switching on our own rough springs, at a chosen 1.75 g/cm³, so its chemistry is assumed, and a deposited film has more defects. The learned potential PET-MAD-S 1.6 then relaxed each, with or without a brief anneal, and kept whichever of 50 or more local disturbances lowered it, and r²SCAN+rVV10 relaxed it to zero stress. This record uses 3 of them, with their atoms relaxed again in VASP.", "atoms_in_a_cell": {"Si": 32, "C": 16, "O": 48, "H": 32}, "check_against_measurements": "These reactions missed our check against the literature, which is thin, and covers only H₂O and H₂ at Si–O, Ge–O, Si–Si and Si–N. With zero-point energies, r²SCAN+rVV10's lowest energies of reaction were 0.5 to 1.6 eV under four measured enthalpies, in silica, a sodium silicate and amorphous silicon, with one sign right. That mean error of 1.1 eV, or 530% of their size, misses both our first mark of 35% and the looser 0.3 eV that replaced it. Looking afterwards, we found each measured value between our lowest and typical ones, so these quickly made cells' most strained bonds are probably weaker than those that such measurements see. Only two of three measured orders were right, as H₂ came out harder to free from silicon than from its nitride. Two barriers met their mark of 25% on average, which says little: H₂'s release from silicon was 36% too high, and SiO₂'s typical barrier for H₂O matched a value that a model only extrapolates from the growth of cracks.", "known_errors": "In 14 such reactions of small molecules, all four functionals put the top too low against CCSD(T), by 0.16 to 0.23 eV on average (12 to 18%). So their agreement doesn't bound the error, and a rate may be 10³ to 10⁴ times too high at 25 °C, though tunnelling would raise the true one. Their energies of reaction were 0.03 to 0.05 eV off (4 to 8%). At 26 bonds in films, none of them a sulphide or selenide, our second DFT code agreed in r²SCAN+rVV10 to about 0.01 eV (1 to 2%). So did a 2×2×2 mesh, but for In₂O₃ and silicon's Si–Si, where it was 0.05 to 0.08 eV higher (3 to 13%). The search can miss the molecule's lowest pose near a bond, which leaves a barrier too low. The rest is by the learned potential. In a cell twice as wide, tops moved by 0.05 eV on average (3%) and products by 0.08 eV (13%), mostly down. The choice of random bonds leaves a typical value unsure by about 0.2 eV (11% of a top, and 27% of an energy of reaction), and a lowest value depends on these cells' few most strained bonds. In eight cases of silicon's compounds with no metal, a search with twice the effort moved no lowest or median top or energy of reaction by over 0.07 eV (7% of their mean size).", "definitions": "The molecule H–Y splits across one of the film's bonds M–X, to give M–Y and X–H. Here M is Si, X is C, and Y is the molecule's O. Energies over the free gas include the strain of making room in a cell of fixed volume, which a surface would spare, and which can outweigh the bonds' own energies in a dense film or for a large molecule. The molecule reacts alone, inside the film. A second molecule, a surface, a charge or a radical can lower the barrier greatly. Other reactions, as where H goes to an atom that isn't bonded to M, weren't searched, and may be easier or end lower. These products too may lie lower once they have moved further apart. The top is the path's highest saddle, and the barrier counts from the lowest minimum found before it, which is usually the intact molecule near the bond or bound to M. Its way through the film to that minimum isn't included, and may be the slower step. The potential also proposed other forms of the molecule and of the products near the path's two ends, and the ways between those and the path weren't followed. The energy of reaction is that of the products' lowest form found. Where the film relaxed lower once the gas was taken away, energies count from that. Rates are for one bond, by harmonic transition-state theory, with no tunnelling or back reaction. Only the molecule, M, X and X's own H vibrate, none more softly than 60 cm⁻¹. A prefactor goes with the barrier as given, and so holds the zero-point term. The rate at 1 bar is the rate once there times the chance that a molecule is there, in equilibrium with an ideal gas, and free energies have each gas at 1 bar. The film needn't last at these temperatures.", "search": "The cells have 96 such bonds. The potential searched 24 at random, and 24 more whose tops or products were their cell's lowest in a quicker look at the rest. At the random ones it found a saddle at 24. Those counts aren't DFT's.", "summary_eV": {"the lowest top over the free gas": {"r²SCAN+rVV10": 1.47, "r²SCAN": 1.65, "rev-vdW-DF2": 1.53, "PBE0-D3(BJ)": 1.59}, "the barrier at the bond with the lowest top": {"r²SCAN+rVV10": 1.99, "r²SCAN": 2.02, "rev-vdW-DF2": 2.03, "PBE0-D3(BJ)": 2.1}, "the lowest energy of reaction": {"r²SCAN+rVV10": -1.22, "r²SCAN": -1.07, "rev-vdW-DF2": -1.05, "PBE0-D3(BJ)": -1.15}, "a typical top over the free gas": {"r²SCAN+rVV10": 1.87, "r²SCAN": 2.06, "rev-vdW-DF2": 1.87, "PBE0-D3(BJ)": 2.01, "note": "It's over 3 bonds."}, "a typical barrier": {"r²SCAN+rVV10": 2.41, "r²SCAN": 2.42, "rev-vdW-DF2": 2.33, "PBE0-D3(BJ)": 2.49, "note": "It's over 3 bonds."}, "a typical energy of reaction": {"r²SCAN+rVV10": -0.34, "r²SCAN": -0.16, "rev-vdW-DF2": -0.24, "PBE0-D3(BJ)": -0.2, "note": "It's over 3 bonds."}}, "methods_agree_on": {"the sign of the lowest energy of reaction": true, "the sign of a typical energy of reaction": true, "the order of the bonds' tops": true, "the order of their energies of reaction": false}, "bonds": [{"cell": 1, "atoms_M_and_X": [18, 36], "chosen_for": "being typical", "outcome": "The path has one saddle.", "over_the_free_gas_and_the_bare_film_eV": {"before the top": {"r²SCAN+rVV10": -0.45, "r²SCAN": -0.28, "rev-vdW-DF2": -0.37, "PBE0-D3(BJ)": -0.38}, "top": {"r²SCAN+rVV10": 1.87, "r²SCAN": 2.03, "rev-vdW-DF2": 1.91, "PBE0-D3(BJ)": 1.99}, "products": {"r²SCAN+rVV10": -0.35, "r²SCAN": -0.19, "rev-vdW-DF2": -0.2, "PBE0-D3(BJ)": -0.21}}, "barrier_eV": {"r²SCAN+rVV10": 2.32, "r²SCAN": 2.31, "rev-vdW-DF2": 2.28, "PBE0-D3(BJ)": 2.37}, "r²SCAN+rVV10": {"zero-point_energies_to_add_eV": {"before the top": 0.09, "top": -0.03, "products": 0.12}, "top's_imaginary_wavenumber_with_the_rest_of_the_film_held_per_cm": 1060, "bare_film": {"M's_neighbours_Å": "O 1.62, O 1.63, O 1.64, C 1.86", "X's_neighbours_Å": "H 1.10, H 1.10, Si 1.86, Si 1.86", "angles_at_X_from_M_degrees": [106, 109, 117], "distances_Å": {"M–X": 1.86}, "Bader_charges": {"M": 3.15, "X": -1.49}, "gap_at_Γ_eV": {"r²SCAN+rVV10": 5.5, "PBE0-D3(BJ)": 7.17}}, "before the top": {"distances_Å": {"M–X": 1.85, "M–Y": 3.56, "Y–H": 0.97, "X–H": 3.85}, "Bader_charges": {"M": 3.14, "X": -1.53, "Y": -1.26, "H": 0.62}, "Y's_neighbours_Å": "H 0.97, H 0.97", "gap_at_Γ_eV": {"r²SCAN+rVV10": 5.52, "PBE0-D3(BJ)": 7.2}}, "top": {"distances_Å": {"M–X": 2.23, "M–Y": 1.83, "Y–H": 1.25, "X–H": 1.33}, "Bader_charges": {"M": 3.2, "X": -1.32, "Y": -1.34, "H": 0.45}, "gap_at_Γ_eV": {"r²SCAN+rVV10": 5.44, "PBE0-D3(BJ)": 7.12}}, "products": {"distances_Å": {"M–X": 3.26, "M–Y": 1.63, "Y–H": 2.36, "X–H": 1.09}, "Bader_charges": {"M": 3.26, "X": -0.68, "Y": -1.45, "H": 0.06}, "Y's_neighbours_Å": "H 0.96, Si 1.63", "gap_at_Γ_eV": {"r²SCAN+rVV10": 5.45, "PBE0-D3(BJ)": 7.14}}, "atoms_about_M_at_the_top_Å": "Si(M) 0.00 0.00 0.00; O -1.09 -1.15 -0.34; O 1.19 -0.33 1.07; O -0.94 1.01 0.97; O(Y) 1.15 -0.48 -1.34; H(H) 0.69 0.66 -1.59; C(X) -0.26 1.58 -1.55; H 2.06 -0.57 -1.01; H -1.32 1.31 -1.56; H -0.02 1.55 -2.63; Si -0.08 3.33 -1.00; O -0.98 3.57 0.33; O 1.44 3.76 -0.57; H 1.09 2.50 -3.91; O -0.61 4.27 -2.22", "rates": {"25 °C": {"log10_prefactor_per_s": 14.0, "log10_rate_once_there_per_s": -25.1, "log10_rate_at_1_bar_per_s": -26.0, "its_range_over_the_methods": [-28.6, -26.0], "free_energy_of_reaction_eV": 0.2}, "400 °C": {"log10_prefactor_per_s": 12.7, "log10_rate_once_there_per_s": -4.6, "log10_rate_at_1_bar_per_s": -8.8, "its_range_over_the_methods": [-10.0, -8.8], "free_energy_of_reaction_eV": 0.79}, "900 °C": {"log10_prefactor_per_s": 12.4, "log10_rate_once_there_per_s": 2.4, "log10_rate_at_1_bar_per_s": -2.7, "its_range_over_the_methods": [-3.4, -2.7], "free_energy_of_reaction_eV": 1.53}}}}, {"cell": 2, "atoms_M_and_X": [29, 44], "chosen_for": "a low top", "outcome": "The path has one saddle. The products' lowest form is 0.10 eV under the path's own end.", "over_the_free_gas_and_the_bare_film_eV": {"before the top": {"r²SCAN+rVV10": -0.52, "r²SCAN": -0.36, "rev-vdW-DF2": -0.5, "PBE0-D3(BJ)": -0.51}, "top": {"r²SCAN+rVV10": 1.47, "r²SCAN": 1.65, "rev-vdW-DF2": 1.53, "PBE0-D3(BJ)": 1.59}, "products": {"r²SCAN+rVV10": -0.93, "r²SCAN": -0.74, "rev-vdW-DF2": -0.77, "PBE0-D3(BJ)": -0.81}}, "barrier_eV": {"r²SCAN+rVV10": 1.99, "r²SCAN": 2.02, "rev-vdW-DF2": 2.03, "PBE0-D3(BJ)": 2.1}, "r²SCAN+rVV10": {"zero-point_energies_to_add_eV": {"before the top": 0.06, "top": -0.03, "products": 0.11}, "top's_imaginary_wavenumber_with_the_rest_of_the_film_held_per_cm": 1096, "bare_film": {"M's_neighbours_Å": "O 1.61, O 1.63, O 1.63, C 1.86", "X's_neighbours_Å": "H 1.10, H 1.10, Si 1.86, Si 1.87", "angles_at_X_from_M_degrees": [110, 110, 112], "distances_Å": {"M–X": 1.86}, "Bader_charges": {"M": 3.14, "X": -1.5}, "gap_at_Γ_eV": {"r²SCAN+rVV10": 5.43, "PBE0-D3(BJ)": 7.13}}, "before the top": {"distances_Å": {"M–X": 1.85, "M–Y": 4.25, "Y–H": 0.97, "X–H": 4.03}, "Bader_charges": {"M": 3.14, "X": -1.56, "Y": -1.24, "H": 0.63}, "Y's_neighbours_Å": "H 0.97, H 0.97", "gap_at_Γ_eV": {"r²SCAN+rVV10": 5.43, "PBE0-D3(BJ)": 7.15}}, "top": {"distances_Å": {"M–X": 2.28, "M–Y": 1.78, "Y–H": 1.13, "X–H": 1.47}, "Bader_charges": {"M": 3.19, "X": -1.3, "Y": -1.39, "H": 0.56}, "gap_at_Γ_eV": {"r²SCAN+rVV10": 5.24, "PBE0-D3(BJ)": 6.96}}, "products": {"distances_Å": {"M–X": 3.8, "M–Y": 1.62, "Y–H": 2.31, "X–H": 1.09}, "Bader_charges": {"M": 3.25, "X": -0.77, "Y": -1.47, "H": 0.02}, "Y's_neighbours_Å": "H 0.97, Si 1.62", "gap_at_Γ_eV": {"r²SCAN+rVV10": 5.46, "PBE0-D3(BJ)": 7.16}}, "atoms_about_M_at_the_top_Å": "Si(M) 0.00 0.00 0.00; O 0.69 -0.60 -1.35; O -0.69 -1.25 0.83; O -1.39 0.66 -0.64; O(Y) 0.56 1.64 0.41; H(H) 1.23 1.07 1.13; C(X) 1.78 -0.26 1.41; H -0.10 2.34 0.58; H 1.35 -0.78 2.27; Si 1.26 -2.10 -1.64; H 2.46 0.49 1.86; Si 3.02 -1.30 0.57; O 2.41 -2.36 -0.51; O -1.93 2.90 0.67; O 4.00 -0.33 -0.30; O 3.93 -2.11 1.66", "rates": {"25 °C": {"log10_prefactor_per_s": 12.9, "log10_rate_once_there_per_s": -20.7, "log10_rate_at_1_bar_per_s": -20.7, "its_range_over_the_methods": [-22.6, -20.7], "free_energy_of_reaction_eV": -0.39}, "400 °C": {"log10_prefactor_per_s": 11.7, "log10_rate_once_there_per_s": -3.2, "log10_rate_at_1_bar_per_s": -5.8, "its_range_over_the_methods": [-7.1, -5.8], "free_energy_of_reaction_eV": 0.19}, "900 °C": {"log10_prefactor_per_s": 11.3, "log10_rate_once_there_per_s": 2.8, "log10_rate_at_1_bar_per_s": -1.0, "its_range_over_the_methods": [-1.8, -1.0], "free_energy_of_reaction_eV": 0.92}}}}, {"cell": 2, "atoms_M_and_X": [32, 43], "chosen_for": "low products", "outcome": "The path has one saddle. The barrier counts from another minimum of the molecule's, which lies 0.15 eV under the path's start.", "over_the_free_gas_and_the_bare_film_eV": {"before the top": {"r²SCAN+rVV10": -0.52, "r²SCAN": -0.36, "rev-vdW-DF2": -0.49, "PBE0-D3(BJ)": -0.48}, "top": {"r²SCAN+rVV10": 1.7, "r²SCAN": 1.88, "rev-vdW-DF2": 1.79, "PBE0-D3(BJ)": 1.83}, "products": {"r²SCAN+rVV10": -1.22, "r²SCAN": -1.07, "rev-vdW-DF2": -1.05, "PBE0-D3(BJ)": -1.15}}, "barrier_eV": {"r²SCAN+rVV10": 2.22, "r²SCAN": 2.24, "rev-vdW-DF2": 2.28, "PBE0-D3(BJ)": 2.31}, "r²SCAN+rVV10": {"zero-point_energies_to_add_eV": {"before the top": 0.07, "top": -0.05, "products": 0.12}, "top's_imaginary_wavenumber_with_the_rest_of_the_film_held_per_cm": 954, "bare_film": {"M's_neighbours_Å": "O 1.63, O 1.65, C 1.85, C 1.87", "X's_neighbours_Å": "H 1.10, H 1.10, Si 1.87, Si 1.87", "angles_at_X_from_M_degrees": [107, 111, 116], "distances_Å": {"M–X": 1.87}, "Bader_charges": {"M": 3.03, "X": -1.46}, "gap_at_Γ_eV": {"r²SCAN+rVV10": 5.43, "PBE0-D3(BJ)": 7.13}}, "before the top": {"distances_Å": {"M–X": 1.87, "M–Y": 4.89, "Y–H": 0.97, "X–H": 6.27}, "Bader_charges": {"M": 3.03, "X": -1.46, "Y": -1.24, "H": 0.61}, "Y's_neighbours_Å": "H 0.97, H 0.97", "gap_at_Γ_eV": {"r²SCAN+rVV10": 5.44, "PBE0-D3(BJ)": 7.17}}, "top": {"distances_Å": {"M–X": 2.25, "M–Y": 1.91, "Y–H": 1.29, "X–H": 1.31}, "Bader_charges": {"M": 3.07, "X": -1.27, "Y": -1.34, "H": 0.42}, "gap_at_Γ_eV": {"r²SCAN+rVV10": 5.38, "PBE0-D3(BJ)": 7.13}}, "products": {"distances_Å": {"M–X": 3.54, "M–Y": 1.63, "Y–H": 2.47, "X–H": 1.09}, "Bader_charges": {"M": 3.15, "X": -0.8, "Y": -1.47, "H": 0.02}, "Y's_neighbours_Å": "H 0.97, Si 1.63", "gap_at_Γ_eV": {"r²SCAN+rVV10": 5.58, "PBE0-D3(BJ)": 7.31}}, "atoms_about_M_at_the_top_Å": "Si(M) 0.00 0.00 0.00; O -1.56 -0.41 -0.28; O 0.37 -1.23 1.06; H(H) 0.05 1.78 0.48; C 1.31 -0.38 -1.25; O(Y) -0.34 1.72 -0.75; C(X) 0.40 1.44 1.69; H 1.80 -1.32 -0.98; H 2.09 0.39 -1.24; H 0.30 2.02 -1.42; H 1.47 1.18 1.76; Si -2.33 -0.71 -1.69; H 0.41 2.55 1.75; Si -0.38 0.93 3.31; O -0.12 -0.66 3.53; H -1.66 3.33 0.86; O -1.97 1.14 3.38; H 0.56 4.45 -0.87", "rates": {"25 °C": {"log10_prefactor_per_s": 13.5, "log10_rate_once_there_per_s": -24.0, "log10_rate_at_1_bar_per_s": -24.0, "its_range_over_the_methods": [-25.8, -24.0], "free_energy_of_reaction_eV": -0.67}, "400 °C": {"log10_prefactor_per_s": 12.2, "log10_rate_once_there_per_s": -4.4, "log10_rate_at_1_bar_per_s": -7.3, "its_range_over_the_methods": [-8.6, -7.3], "free_energy_of_reaction_eV": -0.08}, "900 °C": {"log10_prefactor_per_s": 11.8, "log10_rate_once_there_per_s": 2.3, "log10_rate_at_1_bar_per_s": -1.8, "its_range_over_the_methods": [-2.6, -1.8], "free_energy_of_reaction_eV": 0.67}}}}, {"cell": 3, "atoms_M_and_X": [5, 48], "chosen_for": "a low top", "outcome": "The path has one saddle. The barrier counts from another minimum of the molecule's, which lies 0.42 eV under the path's start.", "over_the_free_gas_and_the_bare_film_eV": {"before the top": {"r²SCAN+rVV10": -0.44, "r²SCAN": -0.27, "rev-vdW-DF2": -0.38, "PBE0-D3(BJ)": -0.38}, "top": {"r²SCAN+rVV10": 1.61, "r²SCAN": 1.79, "rev-vdW-DF2": 1.64, "PBE0-D3(BJ)": 1.75}, "products": {"r²SCAN+rVV10": -0.64, "r²SCAN": -0.48, "rev-vdW-DF2": -0.48, "PBE0-D3(BJ)": -0.49}}, "barrier_eV": {"r²SCAN+rVV10": 2.05, "r²SCAN": 2.06, "rev-vdW-DF2": 2.02, "PBE0-D3(BJ)": 2.14}, "r²SCAN+rVV10": {"zero-point_energies_to_add_eV": {"before the top": 0.1, "top": -0.01, "products": 0.14}, "top's_imaginary_wavenumber_with_the_rest_of_the_film_held_per_cm": 1124, "bare_film": {"M's_neighbours_Å": "O 1.64, O 1.65, C 1.84, C 1.86", "X's_neighbours_Å": "H 1.10, H 1.10, Si 1.84, Si 1.87", "angles_at_X_from_M_degrees": [105, 113, 122], "distances_Å": {"M–X": 1.84}, "Bader_charges": {"M": 3.03, "X": -1.46}, "gap_at_Γ_eV": {"r²SCAN+rVV10": 5.35, "PBE0-D3(BJ)": 7.01}}, "before the top": {"distances_Å": {"M–X": 1.84, "M–Y": 3.55, "Y–H": 0.97, "X–H": 3.74}, "Bader_charges": {"M": 3.03, "X": -1.48, "Y": -1.25, "H": 0.63}, "Y's_neighbours_Å": "H 0.97, H 0.97", "gap_at_Γ_eV": {"r²SCAN+rVV10": 5.28, "PBE0-D3(BJ)": 6.96}}, "top": {"distances_Å": {"M–X": 2.22, "M–Y": 1.83, "Y–H": 1.22, "X–H": 1.37}, "Bader_charges": {"M": 3.08, "X": -1.32, "Y": -1.38, "H": 0.46}, "gap_at_Γ_eV": {"r²SCAN+rVV10": 4.84, "PBE0-D3(BJ)": 6.5}}, "products": {"distances_Å": {"M–X": 3.29, "M–Y": 1.62, "Y–H": 2.44, "X–H": 1.09}, "Bader_charges": {"M": 3.14, "X": -0.76, "Y": -1.5, "H": 0.05}, "Y's_neighbours_Å": "H 0.98, Si 1.62", "gap_at_Γ_eV": {"r²SCAN+rVV10": 5.32, "PBE0-D3(BJ)": 7.0}}, "atoms_about_M_at_the_top_Å": "Si(M) 0.00 0.00 0.00; O -0.42 -1.62 -0.07; O 0.61 -0.03 1.57; O(Y) 0.26 0.02 -1.81; H(H) 1.01 0.83 -1.30; C -1.51 1.07 -0.02; C(X) 1.67 1.45 -0.27; H 0.89 -0.69 -2.08; H -2.34 0.37 -0.19; H -1.46 1.72 -0.91; H 1.25 2.03 0.55; Si 0.42 -2.81 0.66; H 1.83 2.18 -1.08; H -1.05 -2.28 -2.20; Si 3.39 0.90 0.17; O 2.27 -1.70 -2.33; H 0.99 -0.13 -4.42; O 4.29 2.04 -0.64", "rates": {"25 °C": {"log10_prefactor_per_s": 13.7, "log10_rate_once_there_per_s": -20.9, "log10_rate_at_1_bar_per_s": -22.1, "its_range_over_the_methods": [-25.1, -22.1], "free_energy_of_reaction_eV": -0.05}, "400 °C": {"log10_prefactor_per_s": 12.5, "log10_rate_once_there_per_s": -2.8, "log10_rate_at_1_bar_per_s": -7.3, "its_range_over_the_methods": [-8.6, -7.3], "free_energy_of_reaction_eV": 0.57}, "900 °C": {"log10_prefactor_per_s": 12.1, "log10_rate_once_there_per_s": 3.3, "log10_rate_at_1_bar_per_s": -2.1, "its_range_over_the_methods": [-2.8, -2.1], "free_energy_of_reaction_eV": 1.36}}}}, {"cell": 3, "atoms_M_and_X": [8, 45], "chosen_for": "being typical", "outcome": "The path has one saddle. The barrier counts from another minimum of the molecule's, which lies 0.17 eV under the path's start. That minimum was found close by in another search, which may not be among these runs.", "over_the_free_gas_and_the_bare_film_eV": {"before the top": {"r²SCAN+rVV10": -0.59, "r²SCAN": -0.43, "rev-vdW-DF2": -0.52, "PBE0-D3(BJ)": -0.55}, "top": {"r²SCAN+rVV10": 1.82, "r²SCAN": 2.01, "rev-vdW-DF2": 1.78, "PBE0-D3(BJ)": 1.99}, "products": {"r²SCAN+rVV10": -0.32, "r²SCAN": -0.13, "rev-vdW-DF2": -0.27, "PBE0-D3(BJ)": -0.15}}, "barrier_eV": {"r²SCAN+rVV10": 2.42, "r²SCAN": 2.44, "rev-vdW-DF2": 2.3, "PBE0-D3(BJ)": 2.53}, "r²SCAN+rVV10": {"zero-point_energies_to_add_eV": {"before the top": 0.1, "top": -0.04, "products": 0.14}, "top's_imaginary_wavenumber_with_the_rest_of_the_film_held_per_cm": 920, "bare_film": {"M's_neighbours_Å": "O 1.63, O 1.64, C 1.87, C 1.88", "X's_neighbours_Å": "H 1.10, H 1.10, Si 1.87, Si 1.87", "angles_at_X_from_M_degrees": [108, 108, 120], "distances_Å": {"M–X": 1.87}, "Bader_charges": {"M": 3.03, "X": -1.44}, "gap_at_Γ_eV": {"r²SCAN+rVV10": 5.35, "PBE0-D3(BJ)": 7.01}}, "before the top": {"distances_Å": {"M–X": 1.87, "M–Y": 5.36, "Y–H": 0.97, "X–H": 5.88}, "Bader_charges": {"M": 3.03, "X": -1.46, "Y": -1.3, "H": 0.64}, "Y's_neighbours_Å": "H 0.97, H 0.97", "gap_at_Γ_eV": {"r²SCAN+rVV10": 5.35, "PBE0-D3(BJ)": 7.03}}, "top": {"distances_Å": {"M–X": 2.23, "M–Y": 1.96, "Y–H": 1.28, "X–H": 1.3}, "Bader_charges": {"M": 3.05, "X": -1.3, "Y": -1.33, "H": 0.43}, "gap_at_Γ_eV": {"r²SCAN+rVV10": 5.27, "PBE0-D3(BJ)": 6.94}}, "products": {"distances_Å": {"M–X": 3.33, "M–Y": 1.65, "Y–H": 2.47, "X–H": 1.09}, "Bader_charges": {"M": 3.14, "X": -0.68, "Y": -1.42, "H": -0.05}, "Y's_neighbours_Å": "H 0.96, Si 1.65", "gap_at_Γ_eV": {"r²SCAN+rVV10": 5.28, "PBE0-D3(BJ)": 6.92}}, "atoms_about_M_at_the_top_Å": "Si(M) 0.00 0.00 0.00; O -0.41 -1.52 -0.42; O -1.50 0.66 0.30; H(H) 1.17 -0.38 1.40; C 0.70 1.18 -1.30; O(Y) 1.84 -0.58 0.33; C(X) 0.18 -0.22 2.22; H -0.91 -0.34 2.17; H 0.95 2.12 -0.78; H 1.64 0.76 -1.65; H 2.52 0.09 0.16; H 0.41 0.69 2.78; Si 0.71 -1.83 3.00; C 0.42 -3.20 1.75; H 1.42 -3.37 1.32; O 2.31 -1.79 3.31; O -0.11 -2.01 4.42", "rates": {"25 °C": {"log10_prefactor_per_s": 14.3, "log10_rate_once_there_per_s": -26.6, "log10_rate_at_1_bar_per_s": -26.6, "its_range_over_the_methods": [-28.6, -24.8], "free_energy_of_reaction_eV": 0.25}, "400 °C": {"log10_prefactor_per_s": 13.0, "log10_rate_once_there_per_s": -5.1, "log10_rate_at_1_bar_per_s": -8.3, "its_range_over_the_methods": [-9.7, -8.0], "free_energy_of_reaction_eV": 0.85}, "900 °C": {"log10_prefactor_per_s": 12.6, "log10_rate_once_there_per_s": 2.3, "log10_rate_at_1_bar_per_s": -2.4, "its_range_over_the_methods": [-3.2, -2.2], "free_energy_of_reaction_eV": 1.6}}}}, {"cell": 3, "atoms_M_and_X": [31, 38], "chosen_for": "being typical", "outcome": "The path has one saddle.", "over_the_free_gas_and_the_bare_film_eV": {"before the top": {"r²SCAN+rVV10": -0.57, "r²SCAN": -0.39, "rev-vdW-DF2": -0.5, "PBE0-D3(BJ)": -0.51}, "top": {"r²SCAN+rVV10": 1.93, "r²SCAN": 2.13, "rev-vdW-DF2": 1.92, "PBE0-D3(BJ)": 2.06}, "products": {"r²SCAN+rVV10": -0.36, "r²SCAN": -0.16, "rev-vdW-DF2": -0.27, "PBE0-D3(BJ)": -0.23}}, "barrier_eV": {"r²SCAN+rVV10": 2.5, "r²SCAN": 2.52, "rev-vdW-DF2": 2.43, "PBE0-D3(BJ)": 2.56}, "r²SCAN+rVV10": {"zero-point_energies_to_add_eV": {"before the top": 0.08, "top": -0.04, "products": 0.11}, "top's_imaginary_wavenumber_with_the_rest_of_the_film_held_per_cm": 919, "bare_film": {"M's_neighbours_Å": "O 1.63, O 1.64, C 1.86, C 1.87", "X's_neighbours_Å": "H 1.10, H 1.10, Si 1.85, Si 1.86", "angles_at_X_from_M_degrees": [108, 110, 118], "distances_Å": {"M–X": 1.86}, "Bader_charges": {"M": 3.04, "X": -1.41}, "gap_at_Γ_eV": {"r²SCAN+rVV10": 5.35, "PBE0-D3(BJ)": 7.01}}, "before the top": {"distances_Å": {"M–X": 1.85, "M–Y": 3.42, "Y–H": 0.97, "X–H": 3.03}, "Bader_charges": {"M": 3.03, "X": -1.48, "Y": -1.28, "H": 0.62}, "Y's_neighbours_Å": "H 0.97, H 0.97", "gap_at_Γ_eV": {"r²SCAN+rVV10": 5.35, "PBE0-D3(BJ)": 7.03}}, "top": {"distances_Å": {"M–X": 2.28, "M–Y": 1.92, "Y–H": 1.28, "X–H": 1.29}, "Bader_charges": {"M": 3.05, "X": -1.27, "Y": -1.33, "H": 0.4}, "gap_at_Γ_eV": {"r²SCAN+rVV10": 5.22, "PBE0-D3(BJ)": 6.9}}, "products": {"distances_Å": {"M–X": 3.63, "M–Y": 1.64, "Y–H": 2.51, "X–H": 1.09}, "Bader_charges": {"M": 3.13, "X": -0.77, "Y": -1.44, "H": 0.03}, "Y's_neighbours_Å": "H 0.97, Si 1.64", "gap_at_Γ_eV": {"r²SCAN+rVV10": 5.36, "PBE0-D3(BJ)": 7.03}}, "atoms_about_M_at_the_top_Å": "Si(M) 0.00 0.00 0.00; O 0.42 0.35 1.54; O -1.48 -0.71 0.35; H(H) 1.47 -1.04 -0.38; C -0.49 1.29 -1.25; O(Y) 1.83 0.18 -0.55; C(X) 0.77 -2.13 -0.30; H 0.30 2.06 -1.20; H 2.39 0.53 0.16; H -0.25 -2.37 -0.62; H -1.44 1.74 -0.97; H 1.04 -0.96 -2.66; H 1.39 -2.48 -1.14; Si 1.23 -3.10 1.21; O 1.71 -2.20 2.49; H 2.77 1.01 -2.57; O -0.09 -3.89 1.71; C 2.66 -4.19 0.74; H 2.49 -4.54 -0.29", "rates": {"25 °C": {"log10_prefactor_per_s": 13.7, "log10_rate_once_there_per_s": -28.5, "log10_rate_at_1_bar_per_s": -28.5, "its_range_over_the_methods": [-30.1, -27.3], "free_energy_of_reaction_eV": 0.19}, "400 °C": {"log10_prefactor_per_s": 12.5, "log10_rate_once_there_per_s": -6.3, "log10_rate_at_1_bar_per_s": -9.1, "its_range_over_the_methods": [-10.5, -9.0], "free_energy_of_reaction_eV": 0.78}, "900 °C": {"log10_prefactor_per_s": 12.1, "log10_rate_once_there_per_s": 1.3, "log10_rate_at_1_bar_per_s": -2.8, "its_range_over_the_methods": [-3.7, -2.8], "free_energy_of_reaction_eV": 1.53}}}}], "run_times": ["r²SCAN+rVV10 relaxation of the film alone, in VASP, 3 runs (128 atoms): 240 to 320 s each on 16 vCPUs (AMD EPYC, Intel Xeon).", "a search for the reaction's paths with the learned potential PET-MAD and D3(BJ), 3 runs (131 atoms): 3,438 to 3,607 s each on 8 vCPUs (AMD EPYC).", "r²SCAN+rVV10 search for the saddle and its two sides, in VASP, with the learned potential PET-MAD choosing the steps, 6 runs (131 atoms): 1,828 to 3,115 s each on 16 vCPUs (AMD EPYC, Intel Xeon).", "r²SCAN+rVV10 relaxation of the products, in VASP, with the learned potential PET-MAD choosing the steps, 6 runs (131 atoms): 162 to 307 s each on 16 vCPUs (AMD EPYC).", "single points in r²SCAN+rVV10, then rev-vdW-DF2, then r²SCAN, then PBE0-D3(BJ), in VASP, 22 runs (3 to 131 atoms): 158 to 2,111 s each on 16 vCPUs (AMD EPYC, Intel Xeon).", "r²SCAN+rVV10 vibrations of the reacting atoms, by finite differences, in VASP, 24 runs (128 to 131 atoms): 778 to 3,033 s each on 16 vCPUs (AMD EPYC, Intel Xeon).", "r²SCAN+rVV10 single points with no spin, opposed spins and as a triplet, in VASP, 12 runs (131 atoms): 365 to 1,241 s each on 16 vCPUs (AMD EPYC, Intel Xeon).", "r²SCAN+rVV10 relaxation of the film once the gas is taken out, in VASP, with the learned potential PET-MAD choosing the steps, 6 runs (128 atoms): 192 to 337 s each on 16 vCPUs (AMD EPYC).", "r²SCAN+rVV10 relaxation and vibrations of the free gas, in VASP (3 atoms): 507 s on 16 vCPUs (Intel Xeon)."]}